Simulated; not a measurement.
{"formula": "LaNiSbH2", "space_group": "P6_3/mmc", "property": "relaxed structure and formation energy", "method": {"name": "r²SCAN", "program": "dft", "known_error": "On compounds other than oxides and halides in our tests, it missed measured formation enthalpies by 0.06 eV per atom and volumes by 1.6% on average. Its competing phases and elements may have used any of our builds. Put on one zero, their energies agreed within 0.13 meV per atom in nine of ten, but about one magnetic run in fifty ended in another state."}, "notes": ["A learned potential took the relaxation's first steps, and DFT finished it. No distortion of lower symmetry was looked for, except any that an order of spins or orbitals brings, so the crystal may be unstable against one.", "The values with spin–orbit coupling rest on a further run, with no atom moved. All the others leave it out.", "The hull is built from a list of measured and predicted phases of these elements, in the same method. Most of those were relaxed by a learned potential and then loosely by DFT, which in a few left the potential's cell as it was.", "In our tests the cohesive energies of 22 transition metals missed by 0.4 eV per atom on average, and a compound carries its elements' errors in proportion.", "The states at the Fermi level are averaged over about 0.1 eV.", "The formation energy leaves out zero-point energy, which matters with so much hydrogen.", "Our list of phases has no other structure of this formula, so none was compared."], "structure": {"cell": {"a": 4.384, "c": 8.82}, "sites": [["La", "2a", 0, 0, 0], ["Ni", "2c", "1/3", "2/3", 0.25], ["Sb", "2d", "1/3", "2/3", 0.75], ["H", "4f", "1/3", "2/3", 0.0716]], "relaxed_in": "r²SCAN", "before_relaxation": {"source": "a calculated one, made by putting other elements into a structure from the Materials Project or the Crystallography Open Database and relaxing it with the learned potential PET-OMat", "space_group": "P6_3/mmc", "cell": {"a": 4.387, "c": 8.874}, "sites": [["La", "2a", 0, 0, 0], ["Ni", "2c", "1/3", "2/3", 0.25], ["Sb", "2d", "1/3", "2/3", 0.75], ["H", "4f", "1/3", "2/3", 0.0718]]}}, "values": {"formation_energy_eV_per_atom": -0.766, "energy_above_hull_meV_per_atom": 0, "cohesive_energy_eV_per_atom": 3.93, "band_gap_eV": 0.0, "states_at_fermi_level_per_eV_per_atom": 0.11, "unenhanced_sommerfeld_coefficient_mJ_per_K2_per_mol_of_atoms": 0.27, "density_g_per_cm3": 7.27, "volume_Å3_per_atom": 14.68, "magnetic_order": "none", "formation_energy_with_spin_orbit_eV_per_atom": -0.766, "band_gap_with_spin_orbit_eV": 0.0, "states_at_fermi_level_with_spin_orbit_per_eV_per_atom": 0.11, "dimensions_of_bonding": 3, "is_polar": false, "nearest_neighbours_Å": {"Ni–H": 1.57, "Ni–Sb": 2.53, "La–H": 2.61}, "neighbours": {"La": "6 H at 2.61 Å, 6 Ni at 3.36 Å and 6 Sb at 3.36 Å", "Ni": "2 H at 1.57 Å (180° apart), 3 Sb at 2.53 Å and 6 La at 3.36 Å", "Sb": "3 Ni at 2.53 Å and 6 La at 3.36 Å", "H": "1 Ni at 1.57 Å and 3 La at 2.61 Å"}, "lowest_mixture_of_other_formulas": [{"formula": "LaNi2H6", "space_group": "P6/mmm", "share_of_atoms": 0.6, "formation_energy_eV_per_atom": -0.463, "structure_is_from": "Alexandria"}, {"formula": "LaSb", "space_group": "Fm-3m", "share_of_atoms": 0.267, "formation_energy_eV_per_atom": -1.534, "structure_is_from": "the Materials Project"}, {"formula": "NiSb", "space_group": "P6_3/mmc", "share_of_atoms": 0.133, "formation_energy_eV_per_atom": -0.255, "structure_is_from": "the Materials Project"}], "energy_above_that_mixture_meV_per_atom": -45}, "notes_on_the_results": {"notes": ["Through its 6 H, La shares edges with 6 La. That count leaves out Ni and Sb.", "The formation energy is relative to double hcp La, ferromagnetic fcc Ni, rhombohedral Sb and H₂ molecules.", "The relaxed crystal is itself among the listed phases, one built by analogy with a form of LaNiSnH₂.", "No lower state came from starting with parallel spins.", "It has no gap, as the valence and conduction bands overlap, by at least 0.54 eV.", "With spin–orbit coupling it has no gap, as the valence and conduction bands overlap by at least 0.46 eV. Without it there is none, as they overlap by at least 0.54 eV. The two overlaps come from different k-points, so a change in them needn't all be the coupling's."]}, "run_times": {"relaxation_and_ground_state": ["r²SCAN single point, 5 runs (10 atoms): from 9 s (256 k-points, light settings) to 19 s (726 k-points) on 4 vCPUs (Intel Xeon), summing to 71 s.", "r²SCAN relaxation (10 atoms, 405 k-points, 6 steps): 9 s on 16 vCPUs (Intel Xeon).", "r²SCAN single point with band energies, 2 runs (10 atoms, 405 k-points): 8 s (bands at 413 k-points) and 9 s (bands at 147 k-points) on 16 vCPUs.", "r²SCAN single point with band energies, 2 runs (10 atoms, 405 k-points): 10 s (bands at 14 k-points) and 19 s (bands at 23 k-points) on 4 vCPUs (Intel Xeon).", "r²SCAN single point with density of states (10 atoms, 196 k-points, 1,568-point k-mesh for the density of states): 16 s on 4 vCPUs (Intel Xeon).", "r²SCAN+SOC single point with density of states (10 atoms, 196 k-points, 1,568-point k-mesh for the density of states): 17 s on 16 vCPUs (Intel Xeon).", "r²SCAN+SOC single point with band energies (10 atoms, 196 k-points, bands at 11 k-points): 10 s on 16 vCPUs (Intel Xeon).", "Together these used 22 vCPU-minutes."]}}